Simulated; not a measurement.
{"formula": "Be2Si2As3P", "space_group": "C2", "property": "point defect", "of": {"defect": "Be vacancy"}, "method": {"name": "r²SCAN supercell at one k-point, searched from several starting structures in PBEsol, corrected for its size, and set against HSE06's band edges", "program": "VASP 6.6.1, with our DFT code for the band edges and the permittivity, and pydefect 0.10.1 for the correction", "known_error": "This sort of defect wasn't checked systematically, but donors' levels deeper than 0.1 eV were 0.4 eV from measured ones on average, and anion vacancies' 0.6 eV; formation energies were 0.5 eV off for Schottky and Frenkel pairs, nearly all in halides, and a like calculation of neutral oxygen vacancies was 0.8 eV off."}, "notes": ["Charges from +2 to −2 were calculated, in a supercell of 48 atoms whose images lie 9.9 Å apart. There, at one mean-value k-point, away from Γ, VASP relaxed 35 defect structures with PBEsol, and then, with r²SCAN, the best at each charge that the defect held. A relaxation stops, often at its first step in the second functional, once it is predicted to gain under 4 meV more in the first or 8 meV in the second, and that gain is counted. One that runs out of steps may have up to 50 meV left. The size correction (after Kumagai and Oba) uses a static permittivity of 10.3 to 10.7 by axis.", "The remaining notes are on the crystal's structure and ground state.", "The gap in r²SCAN is typically 20 to 30% too narrow, by our tests."], "caution": "Some of these results are doubtful; see the notes after them.", "structure": {"cell": {"a": 11.766, "b": 5.283, "c": 5.275, "beta": 116.52}, "sites": [["Be", "4c", 0.1219, 0, 0.8638], ["Si", "4c", 0.1232, 0.5138, 0.379], ["As", "2a", 0, 0.2419, 0], ["As", "4c", 0.25, 0.2577, 0.7682], ["P", "2b", 0, 0.7697, 0.5]], "relaxed_in": "r²SCAN", "starting_structure": "a calculated one from the Open Quantum Materials Database"}, "values": {"host_band_gap_eV": 1.6, "stable_charges": [2, 0, -1, -2], "further_charges_may_be_stable": true, "transition_levels": [{"charges": "+2/0", "above_valence_band_eV": 0.1, "below_conduction_band_eV": 1.51}, {"charges": "0/-1", "above_valence_band_eV": 0.35, "below_conduction_band_eV": 1.26, "kind": "probably a shallow acceptor"}, {"charges": "-1/-2", "above_valence_band_eV": 0.73, "below_conduction_band_eV": 0.87}], "formation_energy_with_fermi_level_at_valence_band_top_eV": {"+2": 2.29, "0": 2.48, "-1": 2.82, "-2": 3.55}, "formation_energy_with_fermi_level_in_mid_gap_eV": 1.95, "growth_for_these_energies": {"favours_the_defect": "most", "chemical_potentials_from_elements_at_0_K_eV": {"Be": -0.84}, "in_equilibrium_with": ["solid BeSiAs₂ from the Materials Project", "solid SiAs₂ from the Materials Project"]}, "opposite_growth": {"chemical_potentials_from_elements_at_0_K_eV": {"Be": 0.0}, "in_equilibrium_with": ["elemental Be"], "adds_to_formation_energy_eV": 0.85}, "unpaired_electrons": {"+2": 0, "0": 0, "-1": 1, "-2": 0}}, "ground_state": {"method": "r²SCAN", "program": "our DFT code", "energy_above_hull_meV_per_atom": 4, "magnetic_order": "none"}, "notes_on_the_results": {"notes": ["Aligned by the mean electrostatic potential, HSE06's valence-band top lies 0.26 eV below r²SCAN's, and its conduction-band bottom 0.09 eV above r²SCAN's, whose gap is 1.25 eV with the supercell's settings. Unless it is said below, a deep level stays put while those edges move, so its depth changes by that edge's shift.", "The level (+2/0) takes more than one electron at once, and there the charge +1 lies at most 0.09 eV higher (which is what a free hole adds to the charge of 0), so the size of any negative U isn't known. At a charge of 0 and −1 the hole has a wide orbital made of the band's own states, so that hole's energy is counted from the valence-band top, and moves with it from r²SCAN to HSE06.", "At a charge of −2, its nearest P (at first 2.18 Å away) moves by under 0.05 Å on average, and its 3 nearest As (at first 2.25 Å away) move about 0.1 Å inwards. At a charge of −1, with one unpaired electron and 41% of the atoms' spin on two As, its nearest P (at first 2.18 Å away) moves about 0.05 Å inwards, and its 3 nearest As (at first 2.25 Å away) move about 0.1 Å inwards. At a charge of 0, its nearest P (at first 2.18 Å away) moves about 0.05 Å inwards, and its 3 nearest As (at first 2.25 Å away) move about 0.15 Å inwards. At a charge of +2, one As atom nearby moves 2.0 Å, into the empty site, and then has 1 P at 2.38 Å and 2 As at 2.50 Å.", "These energies put the crystal 4 meV per atom above its competing phases of other formulas, which is within the functional's error, so it is taken as level with them, which narrows the chemical potentials' range or fixes them.", "The following capture's numbers are only for information, and aren't settled, since a carrier has a wide orbital, which so small a cell confines. At a charge of −1 the defect can capture an electron from the conduction-band bottom, which frees 0.87 eV. The atoms then move, by 1.2 amu^½ Å in mass-weighted distance, and give 0.13 eV to phonons, so the emission peaks at 0.75 eV. By the forces that set off that motion, the phonons' mean energy is 40 meV, and so the Huang–Rhys factor is 3.1. That makes the band 0.17 eV wide at half its height in the cold, and 0.21 eV at 300 K. The two states' parabolas cross 1.1 eV up, which is the classical barrier to capture without light. Any error in HSE06's gap passes into these energies.", "At a charge of 0 or above, the vacancy's holes can bond the anions around it in many ways. So further starting structures brought those anions together, or moved one towards the empty site. The most promising new structures, if any, were also relaxed in r²SCAN, and count where it finds them clearly lower. A still lower one isn't ruled out. That near the valence-band top, and at so high a charge, (+2/0) may not lie in the gap at all, given the error of the correction for the cell's size.", "With the Fermi level at the valence-band top, Si on Be's site and a distant vacancy of Si together cost 0.7 eV less, so there this vacancy may turn into such a pair.", "The level (0/−1) is probably shallow, since nearly all of its depth is the correction for the cell's size. At a charge of +2 it has in effect become As on Be's site beside a vacancy of As. No barrier to that change was calculated, so a plain vacancy may persist, with other levels. Only the nearest neighbours are listed, so longer bonds may be left out."]}, "run_times": {"this_property": ["Our DFT code, r²SCAN single point (8 atoms, 60 k-points): 9 s on 4 vCPUs (AMD EPYC).", "Our DFT code, HSE06 single point with band energies, 2 runs (8 atoms, 5×5×5 k-mesh, bands at 1 k-point): 63 to 67 s each on 16 vCPUs (AMD EPYC).", "Our DFT code, r²SCAN single point with band energies (8 atoms, 128 k-points, bands at 4 k-points): 13 s on 4 vCPUs (AMD EPYC).", "Our DFT code, r²SCAN DFPT Γ-point phonons, permittivity and Born charges with their ground state (8 atoms, 147 k-points, 9×9×9 k-mesh for the density and further k-points of its own for the field's response): 96 s on 16 vCPUs (AMD EPYC).", "pydefect, finite-size charge corrections, 26 runs: 2 to 4 s each on 4 vCPUs, summing to 61 s.", "Its runs, timed or not, include those on the perfect crystal, and any on an element, but not those behind its hull of competing phases."]}}